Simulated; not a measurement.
{"series": "cyclo[C(CHCH3)CHCHCHCH]* + O* → cyclo[C(CHCH2)CHCHCHCH]* + OH*, on the clean faces of conductors", "what_changes": "the face", "about": "These values are gathered from the members' own records, and the series may have further members that aren't given here. A pair of members is compared in the methods that have both. The methods disagree on it if two put it in opposite orders, each by more than any stated margin, and it's otherwise too close to tell if one is within that margin. Signs are counted likewise. A percentage is null where the mean size is within the margin. Agreement between methods doesn't show that they're right.", "quantities": [{"quantity": "the reaction's energy, in eV", "methods_and_checks": ["Plane-wave PAW DFT. rev-vdW-DF2 made the structures and vibrations, from starts that learned potentials proposed, and r²SCAN+rVV10, optB88-vdW and RPBE are single points on those structures. optB88-vdW is close kin to rev-vdW-DF2, so their agreement shows little, and RPBE has no dispersion, so it binds large fragments too weakly. A star marks what is adsorbed. Each fragment is alone in its cell on a clean face, where a film that grows is crowded and rough. Energies are electronic, with no zero-point energy unless they say so. Against 9 binding energies of H, O and small molecules on Ru, Rh and Ir, derived from measurements, the mean absolute error was 0.33 eV (29% of the mean size) in rev-vdW-DF2, 0.49 (43%) in r²SCAN+rVV10, 0.33 (29%) in optB88-vdW and 0.29 (25%) in RPBE. In rev-vdW-DF2, all of them were too strong. RPBE's error is mostly that of NH₃ and two alkanes, which it binds too weakly or not at all. In rev-vdW-DF2, 7 differences between them of over 0.2 eV (0.61 on average) were 25% off, and 100% had the right sign. So rev-vdW-DF2 missed our pass mark (0.2 eV and 25%, with differences under 50% off and 85% right in sign). Trends between faces are barely tested. No measured case had a halogen, a precursor or a large ligand, or was on Mo or a compound."], "members": [{"member": "Co(0001)", "rev-vdW-DF2": -0.03, "r²SCAN+rVV10": -0.28, "optB88-vdW": 0.1, "RPBE": 0.21}, {"member": "Ir(111)", "rev-vdW-DF2": 0.15, "r²SCAN+rVV10": 0.13, "optB88-vdW": 0.22, "RPBE": 0.29}, {"member": "Ir(211)", "rev-vdW-DF2": -0.28, "r²SCAN+rVV10": -0.36, "optB88-vdW": -0.2, "RPBE": -0.25}, {"member": "Mo(110)", "rev-vdW-DF2": 0.32, "r²SCAN+rVV10": 0.29, "optB88-vdW": 0.38, "RPBE": 0.44}, {"member": "Ni(111)", "rev-vdW-DF2": 0.03, "r²SCAN+rVV10": -0.34, "optB88-vdW": 0.13, "RPBE": 0.29}, {"member": "Rh(100)", "rev-vdW-DF2": -0.36, "r²SCAN+rVV10": -0.39, "optB88-vdW": -0.32, "RPBE": -0.29}, {"member": "Rh(111)", "rev-vdW-DF2": 0.14, "r²SCAN+rVV10": 0.05, "optB88-vdW": 0.21, "RPBE": 0.34}, {"member": "Rh(211)", "rev-vdW-DF2": -0.46, "r²SCAN+rVV10": -0.56, "optB88-vdW": -0.42, "RPBE": -0.48}, {"member": "Ru(0001)", "rev-vdW-DF2": 0.32, "r²SCAN+rVV10": 0.29, "optB88-vdW": 0.43, "RPBE": 0.49}, {"member": "Ru(10-11)", "rev-vdW-DF2": 0.16, "r²SCAN+rVV10": 0.11, "optB88-vdW": 0.16, "RPBE": 0.35}], "agreement": {"margin": 0.05, "all methods but RPBE": {"on_each_member's_sign": {"agree": 7, "disagree": 2, "too_close_to_tell": 1}, "on_each_pair's_order": {"agree": 36, "disagree": 1, "too_close_to_tell": 8}}, "all methods": {"on_each_member's_sign": {"agree": 7, "disagree": 2, "too_close_to_tell": 1}, "on_each_pair's_order": {"agree": 34, "disagree": 2, "too_close_to_tell": 9}}, "r²SCAN+rVV10 against rev-vdW-DF2": {"on_each_member's_sign": {"agree": 7, "disagree": 0, "too_close_to_tell": 3}, "on_each_pair's_order": {"agree": 37, "disagree": 1, "too_close_to_tell": 7}, "mean_difference": -0.105, "mean_absolute_difference_as_percent_of_the_mean_size": 46.7, "mean_absolute_difference_in_changes_between_members_as_percent_of_their_mean_size": 35.9}, "optB88-vdW against rev-vdW-DF2": {"on_each_member's_sign": {"agree": 8, "disagree": 0, "too_close_to_tell": 2}, "on_each_pair's_order": {"agree": 39, "disagree": 0, "too_close_to_tell": 6}, "mean_difference": 0.07, "mean_absolute_difference_as_percent_of_the_mean_size": 31.1, "mean_absolute_difference_in_changes_between_members_as_percent_of_their_mean_size": 13.8}, "RPBE against rev-vdW-DF2": {"on_each_member's_sign": {"agree": 8, "disagree": 0, "too_close_to_tell": 2}, "on_each_pair's_order": {"agree": 38, "disagree": 0, "too_close_to_tell": 7}, "mean_difference": 0.14, "mean_absolute_difference_as_percent_of_the_mean_size": 64.0, "mean_absolute_difference_in_changes_between_members_as_percent_of_their_mean_size": 33.4}}}, {"quantity": "the barrier, as the rise from the reactants to the highest of them, the top and the products, in eV", "methods_and_checks": ["Plane-wave PAW DFT. rev-vdW-DF2 made the structures and vibrations, from starts that learned potentials proposed, and r²SCAN+rVV10, optB88-vdW and RPBE are single points on those structures. optB88-vdW is close kin to rev-vdW-DF2, so their agreement shows little, and RPBE has no dispersion, so it binds large fragments too weakly. A star marks what is adsorbed. Each fragment is alone in its cell on a clean face, where a film that grows is crowded and rough. Energies are electronic, with no zero-point energy unless they say so. Against 15 barriers of small molecules on Ru, Rh, Ir and NiAl, derived from measurements (three are those of functionals that match molecular beams, one of them RPBE), the mean absolute error was 0.41 eV (46% of the mean size) in rev-vdW-DF2, 0.50 (55%) in r²SCAN+rVV10, 0.35 (39%) in optB88-vdW and 0.16 (18%) in RPBE. On average rev-vdW-DF2 put the 7 from the gas 0.56 eV (77%) too low, the 5 splittings on the surface 0.29 eV (31%) too low and the 3 recombinations 0.28 eV (22%) too high. In rev-vdW-DF2, 29 differences between them of over 0.2 eV (0.87 on average) were 58% off, and 86% had the right sign. So rev-vdW-DF2 missed our pass mark (0.2 eV and 25%, with differences under 50% off and 85% right in sign). RPBE met it. Trends between faces are barely tested. No measured case had a halogen, a precursor or a large ligand, or was on Mo or a silicide."], "members": [{"member": "Co(0001)", "rev-vdW-DF2": 0.99, "r²SCAN+rVV10": 0.62, "optB88-vdW": 1.15, "RPBE": 1.27}, {"member": "Ir(111)", "rev-vdW-DF2": 1.58, "r²SCAN+rVV10": 1.71, "optB88-vdW": 1.6, "RPBE": 1.62}, {"member": "Ir(211)", "rev-vdW-DF2": 1.32, "r²SCAN+rVV10": 1.42, "optB88-vdW": 1.32, "RPBE": 1.26}, {"member": "Mo(110)", "rev-vdW-DF2": 1.12, "r²SCAN+rVV10": 1.16, "optB88-vdW": 1.19, "RPBE": 1.2}, {"member": "Ni(111)", "rev-vdW-DF2": 1.17, "r²SCAN+rVV10": 0.89, "optB88-vdW": 1.29, "RPBE": 1.43}, {"member": "Rh(100)", "rev-vdW-DF2": 0.98, "r²SCAN+rVV10": 1.11, "optB88-vdW": 1.0, "RPBE": 0.95}, {"member": "Rh(111)", "rev-vdW-DF2": 1.33, "r²SCAN+rVV10": 1.35, "optB88-vdW": 1.44, "RPBE": 1.52}, {"member": "Rh(211)", "rev-vdW-DF2": 1.14, "r²SCAN+rVV10": 1.17, "optB88-vdW": 1.24, "RPBE": 1.36}, {"member": "Ru(0001)", "rev-vdW-DF2": 1.48, "r²SCAN+rVV10": 1.58, "optB88-vdW": 1.58, "RPBE": 1.6}, {"member": "Ru(10-11)", "rev-vdW-DF2": 1.2, "r²SCAN+rVV10": 1.25, "optB88-vdW": 1.28, "RPBE": 1.37}], "agreement": {"margin": 0.05, "all methods but RPBE": {"on_each_member's_sign": {"agree": 10, "disagree": 0}, "on_each_pair's_order": {"agree": 32, "disagree": 4, "too_close_to_tell": 9}}, "all methods": {"on_each_member's_sign": {"agree": 10, "disagree": 0}, "on_each_pair's_order": {"agree": 30, "disagree": 10, "too_close_to_tell": 5}}, "r²SCAN+rVV10 against rev-vdW-DF2": {"on_each_member's_sign": {"agree": 10, "disagree": 0}, "on_each_pair's_order": {"agree": 37, "disagree": 1, "too_close_to_tell": 7}, "mean_difference": -0.005, "mean_absolute_difference_as_percent_of_the_mean_size": 10.2, "mean_absolute_difference_in_changes_between_members_as_percent_of_their_mean_size": 76.5}, "optB88-vdW against rev-vdW-DF2": {"on_each_member's_sign": {"agree": 10, "disagree": 0}, "on_each_pair's_order": {"agree": 34, "disagree": 0, "too_close_to_tell": 11}, "mean_difference": 0.078, "mean_absolute_difference_as_percent_of_the_mean_size": 6.3, "mean_absolute_difference_in_changes_between_members_as_percent_of_their_mean_size": 25.8}, "RPBE against rev-vdW-DF2": {"on_each_member's_sign": {"agree": 10, "disagree": 0}, "on_each_pair's_order": {"agree": 32, "disagree": 4, "too_close_to_tell": 9}, "mean_difference": 0.127, "mean_absolute_difference_as_percent_of_the_mean_size": 11.8, "mean_absolute_difference_in_changes_between_members_as_percent_of_their_mean_size": 61.0}}}]}